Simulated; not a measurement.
{"formula": "PuWN3", "space_group": "R3c", "property": "orbital make-up of the electronic states", "method": {"name": "r²SCAN, with Löwdin's projections of the states", "program": "our DFT code", "known_error": "In our tests on 61 crystals, our DFT code and VASP agreed within 0.05 eV on a centre and 1 point on a share nine times in ten, but another choice of orbitals often changes a share by 10 to 60% of itself, and typically moves a centre by 0.1 eV, or by 0.3 for an early metal's d and 0.7 for a metal's p."}, "notes": ["Our DFT code projects the states on free atoms' orbitals, made orthogonal by Löwdin's method, and our own script averages over energy, so counts and shares are approximate.", "A shell's centre is the mean energy of the middle 80% of its filled states, over all its element's atoms, and its marks are the means around their 10% and 90% points. Its count includes its share of the bonds, so a formally empty shell has one too.", "What a shell has below the lowest energy that is counted, as in the 2s bands of N, O and F, is left out, so its count can be short.", "Energies are from the Fermi level, and states are counted down to −12 eV. A shell may have gaps between its marks, so its centre is a mean and needn't be a level. Weight in a distant band can pull a mark far out, and the centre too.", "In reality the 5f states of Pu are much changed by spin–orbit coupling and by correlation, which are left out, so their figures are only a rough guide.", "Densities of states are of both spins, and are converged to about 5%, except beside narrow peaks and in dips. Those at the Fermi level are averaged over about 0.1 eV, so beside a steep edge they take in its tail.", "The rest of the states lies in shells that aren't named, such as most elements' outer s, or in no orbital, as between the atoms. Most metals' empty p shells aren't projected on, so their neighbours' counts and shares take in part of that weight.", "The d shell of Pu is wide enough to take in part of the neighbours' states, so its weight in the filled states and at the Fermi level can be too high.", "These states are calculated without spin–orbit coupling, which would split W 5d.", "The remaining notes are on the crystal's structure and ground state.", "A partly filled 5f shell has several states in r²SCAN, and a calculation can end in one that is up to 0.1 eV per atom above the lowest, with another gap and another ranking of the magnetic orders. In our tests, r²SCAN's volumes for metals with moments on plutonium ran from 6% too small to 10% too large.", "The ground state's moments on plutonium are the spins alone, without the orbital moments that spin–orbit coupling brings. The real moments on plutonium, and their order, may be quite different, and in many such metals they vanish.", "DFT can miss strong correlation in the 5f bands of plutonium, so the real states at the Fermi level may be quite different.", "r²SCAN can give a metal moments that are too large, or that the real one lacks, and can choose the wrong order."], "caution": "The crystal's structure or ground state is in some doubt; see the notes after the results.", "values": {"filled_shells": {"Pu 6d": {"electrons_per_atom": 1.3, "centre_eV": -4.55, "lower_mark_eV": -6.7, "upper_mark_eV": -2.0}, "Pu 5f": {"electrons_per_atom": 5.2, "centre_eV": -0.93, "lower_mark_eV": -2.9, "upper_mark_eV": -0.2}, "W 5d": {"electrons_per_atom": 3.4, "centre_eV": -5.4, "lower_mark_eV": -7.0, "upper_mark_eV": -2.5}, "N 2p": {"electrons_per_atom": 4.0, "centre_eV": -4.17, "lower_mark_eV": -6.7, "upper_mark_eV": -2.0}}, "states_at_the_fermi_level_per_eV_per_atom": null, "mean_states_per_eV_per_atom_in_ranges_from_the_fermi_level": {"−1.5 to 0 eV": 0.67, "−0.3 to 0 eV": 0.87, "0 to 0.3 eV": null, "0 to 1.5 eV": 0.52}, "shares_at_the_fermi_level_percent": {"Pu 5f": 81, "N 2p": 9, "W 5d": 6, "Pu 6d": 3, "the rest": 1}, "states_at_the_fermi_level_per_eV_per_atom_of_its_element": null}, "structure": {"cell": {"a": 5.603, "c": 13.834}, "sites": [["Pu", "6a", 0, 0, 0], ["W", "6a", 0, 0, 0.2404], ["N", "18b", 0.1013, 0.3377, 0.3042]], "relaxed_in": "r²SCAN", "starting_structure": "a calculated one, made by putting other elements into a structure from the Materials Project or the Crystallography Open Database and relaxing it with the learned potential PET-OMat"}, "ground_state": {"method": "r²SCAN", "program": "our DFT code", "energy_above_hull_meV_per_atom": 19, "magnetic_order": "ferromagnetic", "kind_of_order_is_decided_in_this_method": false}, "notes_on_the_results": {"notes": ["No value is given for the states at the Fermi level, since the states vary too steeply with energy there for an average to describe them.", "No mean is given from 0 to 0.3 eV, since so many states lie near the range's far end that the table's steps of 0.05 eV, with a slight error in the Fermi level, could change it by over a tenth.", "Within 1.5 eV of the Fermi level the density of states, per eV and atom and averaged over about 0.1 eV, is highest (1.06) at −0.25 eV. It stays above half of that from −0.42 to −0.08 eV. Within 1.5 eV of the Fermi level it is lowest (0.023) at +0.15 eV.", "The remaining notes are on the crystal's structure and ground state.", "The crystal lies 19 meV per atom above another structure of this formula, one from Alexandria in space group Ama2.", "The magnetic order is undecided, since an order that lay near or below parallel spins in rougher runs has no final run on this structure.", "A distortion to a lower symmetry strains the crystal by up to 2.8% and shifts atoms by up to 0.09 Å, which is averaged out in the structure that is given.", "The ground state's bands, in r²SCAN, touch or overlap only slightly, and that functional can close a real gap."]}, "run_times": {"this_property": ["Our DFT code, r²SCAN single point with density of states (20 atoms, 245 k-points, 1,152-point k-mesh for the density of states, spin-polarised): 13 min on 16 vCPUs (Intel Xeon)."]}}